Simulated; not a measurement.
{"material": "amorphous Hf₀.₈Ca₀.₂O₁.₈ on 4H-SiC", "family": "amorphous insulators on GaN and silicon carbide", "design": {"channel": "4H-SiC", "host": "Hf", "guest": "Ca", "share": 0.2, "nitrogen": 0}, "what": "one periodic stack of partly crystallised Hf₀.₈Ca₀.₂O₁.₈ and 4H-SiC(0001), with two interfaces", "formula": "Ca7Hf28C120H24O75Si120", "method": "Quenched from the melt with the learned potential PET-MAD, and partly relaxed in r²SCAN with the channel's inner planes held. The barriers use this stack's line-up, HSE06 edges for the channel, and dielectric-dependent PBE0 edges for the vibrating glass. The channel is two mirrored halves, whose backs are capped with hydrogen and face each other across a gap.", "check_against_measurements": {"summary": "Barriers for holes were compared with 18 photoemission values from three groups, mostly of simple oxides on GaN. A change of insulator within one group's values was 0.63 eV off, against 1.03 eV for predicting no change, but among the metal oxides alone it was hardly better than predicting no change. Barriers for electrons failed the same check (1.6 eV off, no better than no change), and oxynitrides, the interface's own dipole and the other properties are unchecked.", "properties": {"barrier for holes": {"bar": "missed, with an error in a change of 0.63 eV, where 0.5 was allowed and predicting no change gives 1.03", "least_change_taken_as_resolved": "0.65 eV"}}, "failed": {"barrier for electrons": "an error in a change of 1.63 eV, against a bar of 0.50 and 1.60 for predicting no change"}}, "known_limit": "Against 12 measured cases on GaN and SiC, ten of this method's conduction edges were within about 0.8 eV, as often high as low. MgO's was about 3 eV too low, and that of an oxide of Al and Ti 1.5 eV too high. So a change in the barrier for electrons between insulators was no better than predicting none.", "caveats": ["By our own rule, a cell is partly crystallised if its cations' strongest Bragg peak is over half a perfect crystal's. Glassy ones have 0.15 to 0.4 of it, and some lie between.", "The hybrid's gaps of these glasses can miss those of real films by about 2 eV either way. Silica's is 9.9 eV against a measured 8.9 (Afanas'ev and Stesmans, 2000), and MgO's barriers on GaN are 2.3 eV for holes and 0.1 for electrons, against a measured 1.2 and 2.8 (Supardan and colleagues, 2019)."], "against_photoemission": "This very pair wasn't compared. In the check's HfO₂ on 4H-SiC, the insulator's conduction edge over the channel's valence edge is 0.23 eV above one group's measured value, and the barrier for holes is 0.57 eV above one group's measured value. This design may miss by another amount.", "quench_ps": 13.8, "partly_crystallised": true, "strongest_bragg_peak_of_the_cations": 0.576, "barriers_ev": {"electrons": 0.983, "holes": 2.117}, "r2scan_gap_at_one_k_point_ev": 2.937, "largest_force_left_ev_angstrom": 0.027, "structure_from_learned_potential": {"lattice_angstrom": [[9.228, 5.328, 0.0], [-9.228, 5.328, 0.0], [0.0, 0.0, 44.453]], "sites_fractional": [["Si", 0.0028, 0.505, 0.6173], ["Si", 0.1622, 0.8359, 0.6141], ["Si", 0.9954, 0.0004, 0.6159], ["Si", 0.1659, 0.3367, 0.619], ["Si", 0.3311, 0.6707, 0.6168], ["Si", 0.3302, 0.1693, 0.6175], ["Si", 0.4955, 0.5024, 0.6191], ["Si", 0.6607, 0.8302, 0.6164], ["Si", 0.5012, 0.0013, 0.6153], ["Si", 0.6637, 0.3309, 0.615], ["Si", 0.83, 0.6649, 0.6163], ["Si", 0.8368, 0.1754, 0.6174], ["C", 0.1661, 0.6699, 0.602], ["C", 0.3329, 0.0039, 0.6025], ["C", 0.1644, 0.1692, 0.6034], ["C", 0.331, 0.5024, 0.6037], ["C", 0.4972, 0.8331, 0.6019], ["C", 0.4968, 0.3359, 0.6033], ["C", 0.6629, 0.665, 0.6028], ["C", 0.8288, 0.0019, 0.6034], ["C", 0.6679, 0.1675, 0.6017], ["C", 0.8333, 0.4994, 0.6026], ["C", 0.9948, 0.8338, 0.6015], ["C", 0.0028, 0.3384, 0.6029], ["Si", 0.1666, 0.6667, 0.5597], ["Si", 0.3335, 0.0012, 0.5598], ["Si", 0.1665, 0.1676, 0.5604], ["Si", 0.3328, 0.5002, 0.5606], ["Si", 0.4994, 0.8329, 0.5596], ["Si", 0.4991, 0.3341, 0.5603], ["Si", 0.6655, 0.6658, 0.5602], ["Si", 0.8323, 0.0004, 0.5603], ["Si", 0.6674, 0.1668, 0.5596], ["Si", 0.8336, 0.4997, 0.56], ["Si", 0.9986, 0.8333, 0.5594], ["Si", 0.0008, 0.3343, 0.5603], ["C", 0.1667, 0.5, 0.5458], ["C", 0.3333, 0.8333, 0.5458], ["C", 0.1667, 1.0, 0.5458], ["C", 0.3333, 0.3333, 0.5458], ["C", 0.5, 0.6667, 0.5458], ["C", 0.5, 0.1667, 0.5458], ["C", 0.6667, 0.5, 0.5458], ["C", 0.8333, 0.8333, 0.5458], ["C", 0.6667, 1.0, 0.5458], ["C", 0.8333, 0.3333, 0.5458], ["C", 0.0, 0.6667, 0.5458], ["C", 0.0, 0.1667, 0.5458], ["Si", 0.1667, 0.5, 0.5032], ["Si", 0.3333, 0.8333, 0.5032], ["Si", 0.1667, 1.0, 0.5032], ["Si", 0.3333, 0.3333, 0.5032], ["Si", 0.5, 0.6667, 0.5032], ["Si", 0.5, 0.1667, 0.5032], ["Si", 0.6667, 0.5, 0.5032], ["Si", 0.8333, 0.8333, 0.5032], ["Si", 0.6667, 1.0, 0.5032], ["Si", 0.8333, 0.3333, 0.5032], ["Si", 0.0, 0.6667, 0.5032], ["Si", 0.0, 0.1667, 0.5032], ["C", 0.1667, 0.6667, 0.489], ["C", 0.3333, 0.0, 0.489], ["C", 0.1667, 0.1667, 0.489], ["C", 0.3333, 0.5, 0.489], ["C", 0.5, 0.8333, 0.489], ["C", 0.5, 0.3333, 0.489], ["C", 0.6667, 0.6667, 0.489], ["C", 0.8333, 0.0, 0.489], ["C", 0.6667, 0.1667, 0.489], ["C", 0.8333, 0.5, 0.489], ["C", 0.0, 0.8333, 0.489], ["C", 0.0, 0.3333, 0.489], ["Si", 0.1667, 0.6667, 0.4465], ["Si", 0.3333, 0.0, 0.4465], ["Si", 0.1667, 0.1667, 0.4465], ["Si", 0.3333, 0.5, 0.4465], ["Si", 0.5, 0.8333, 0.4465], ["Si", 0.5, 0.3333, 0.4465], ["Si", 0.6667, 0.6667, 0.4465], ["Si", 0.8333, 0.0, 0.4465], ["Si", 0.6667, 0.1667, 0.4465], ["Si", 0.8333, 0.5, 0.4465], ["Si", 0.0, 0.8333, 0.4465], ["Si", 0.0, 0.3333, 0.4465], ["C", 1.0, 0.5, 0.4325], ["C", 0.1667, 0.8333, 0.4325], ["C", 0.0, 0.0, 0.4325], ["C", 0.1667, 0.3333, 0.4325], ["C", 0.3333, 0.6667, 0.4325], ["C", 0.3333, 0.1667, 0.4325], ["C", 0.5, 0.5, 0.4325], ["C", 0.6667, 0.8333, 0.4325], ["C", 0.5, 1.0, 0.4325], ["C", 0.6667, 0.3333, 0.4325], ["C", 0.8333, 0.6667, 0.4325], ["C", 0.8333, 0.1667, 0.4325], ["Si", 1.0, 0.5, 0.3899], ["Si", 0.1667, 0.8333, 0.3899], ["Si", 0.0, 0.0, 0.3899], ["Si", 0.1667, 0.3333, 0.3899], ["Si", 0.3333, 0.6667, 0.3899], ["Si", 0.3333, 0.1667, 0.3899], ["Si", 0.5, 0.5, 0.3899], ["Si", 0.6667, 0.8333, 0.3899], ["Si", 0.5, 1.0, 0.3899], ["Si", 0.6667, 0.3333, 0.3899], ["Si", 0.8333, 0.6667, 0.3899], ["Si", 0.8333, 0.1667, 0.3899], ["C", 0.1667, 0.6667, 0.3757], ["C", 0.3333, 0.0, 0.3757], ["C", 0.1667, 0.1667, 0.3757], ["C", 0.3333, 0.5, 0.3757], ["C", 0.5, 0.8333, 0.3757], ["C", 0.5, 0.3333, 0.3757], ["C", 0.6667, 0.6667, 0.3757], ["C", 0.8333, 0.0, 0.3757], ["C", 0.6667, 0.1667, 0.3757], ["C", 0.8333, 0.5, 0.3757], ["C", 0.0, 0.8333, 0.3757], ["C", 0.0, 0.3333, 0.3757], ["H", 0.1667, 0.6667, 0.3517], ["H", 0.3333, 0.0, 0.3517], ["H", 0.1667, 0.1667, 0.3517], ["H", 0.3333, 0.5, 0.3517], ["H", 0.5, 0.8333, 0.3517], ["H", 0.5, 0.3333, 0.3517], ["H", 0.6667, 0.6667, 0.3517], ["H", 0.8333, 0.0, 0.3517], ["H", 0.6667, 0.1667, 0.3517], ["H", 0.8333, 0.5, 0.3517], ["H", 0.0, 0.8333, 0.3517], ["H", 0.0, 0.3333, 0.3517], ["Si", 0.003, 0.5064, 0.0004], ["Si", 0.1684, 0.8396, 0.9996], ["Si", 0.0049, 0.0091, 0.9994], ["Si", 0.1618, 0.3364, 0.0017], ["Si", 0.3349, 0.6695, 0.9995], ["Si", 0.3339, 0.1762, 0.0013], ["Si", 0.4998, 0.5021, 0.9981], ["Si", 0.6639, 0.8336, 0.9987], ["Si", 0.4996, 0.0008, 0.9983], ["Si", 0.667, 0.3352, 0.9997], ["Si", 0.8332, 0.6672, 0.9989], ["Si", 0.8307, 0.168, 0.0007], ["C", 0.1695, 0.6716, 0.0138], ["C", 0.3339, 0.0059, 0.0134], ["C", 0.1672, 0.1732, 0.0154], ["C", 0.3342, 0.5022, 0.0131], ["C", 0.4997, 0.8343, 0.0137], ["C", 0.5033, 0.34, 0.0141], ["C", 0.6658, 0.6675, 0.0128], ["C", 0.8316, 0.0003, 0.0133], ["C", 0.6647, 0.1682, 0.0139], ["C", 0.8348, 0.5026, 0.0136], ["C", 0.9994, 0.8359, 0.013], ["C", 0.9975, 0.3372, 0.0148], ["Si", 0.1674, 0.6677, 0.0565], ["Si", 0.3335, 0.001, 0.0562], ["Si", 0.1665, 0.1675, 0.0572], ["Si", 0.3342, 0.5005, 0.0564], ["Si", 0.5001, 0.8336, 0.0563], ["Si", 0.5009, 0.335, 0.0566], ["Si", 0.6663, 0.6666, 0.056], ["Si", 0.8325, 0.9995, 0.0561], ["Si", 0.6659, 0.1667, 0.0564], ["Si", 0.8336, 0.5004, 0.0564], ["Si", 0.9997, 0.8337, 0.056], ["Si", 0.9993, 0.334, 0.057], ["C", 0.1667, 0.5, 0.0707], ["C", 0.3333, 0.8333, 0.0707], ["C", 0.1667, 1.0, 0.0707], ["C", 0.3333, 0.3333, 0.0707], ["C", 0.5, 0.6667, 0.0707], ["C", 0.5, 0.1667, 0.0707], ["C", 0.6667, 0.5, 0.0707], ["C", 0.8333, 0.8333, 0.0707], ["C", 0.6667, 1.0, 0.0707], ["C", 0.8333, 0.3333, 0.0707], ["C", 0.0, 0.6667, 0.0707], ["C", 0.0, 0.1667, 0.0707], ["Si", 0.1667, 0.5, 0.1133], ["Si", 0.3333, 0.8333, 0.1133], ["Si", 0.1667, 1.0, 0.1133], ["Si", 0.3333, 0.3333, 0.1133], ["Si", 0.5, 0.6667, 0.1133], ["Si", 0.5, 0.1667, 0.1133], ["Si", 0.6667, 0.5, 0.1133], ["Si", 0.8333, 0.8333, 0.1133], ["Si", 0.6667, 1.0, 0.1133], ["Si", 0.8333, 0.3333, 0.1133], ["Si", 0.0, 0.6667, 0.1133], ["Si", 0.0, 0.1667, 0.1133], ["C", 0.1667, 0.6667, 0.1275], ["C", 0.3333, 0.0, 0.1275], ["C", 0.1667, 0.1667, 0.1275], ["C", 0.3333, 0.5, 0.1275], ["C", 0.5, 0.8333, 0.1275], ["C", 0.5, 0.3333, 0.1275], ["C", 0.6667, 0.6667, 0.1275], ["C", 0.8333, 0.0, 0.1275], ["C", 0.6667, 0.1667, 0.1275], ["C", 0.8333, 0.5, 0.1275], ["C", 0.0, 0.8333, 0.1275], ["C", 0.0, 0.3333, 0.1275], ["Si", 0.1667, 0.6667, 0.1699], ["Si", 0.3333, 0.0, 0.1699], ["Si", 0.1667, 0.1667, 0.1699], ["Si", 0.3333, 0.5, 0.1699], ["Si", 0.5, 0.8333, 0.1699], ["Si", 0.5, 0.3333, 0.1699], ["Si", 0.6667, 0.6667, 0.1699], ["Si", 0.8333, 0.0, 0.1699], ["Si", 0.6667, 0.1667, 0.1699], ["Si", 0.8333, 0.5, 0.1699], ["Si", 0.0, 0.8333, 0.1699], ["Si", 0.0, 0.3333, 0.1699], ["C", 1.0, 0.5, 0.184], ["C", 0.1667, 0.8333, 0.184], ["C", 0.0, 0.0, 0.184], ["C", 0.1667, 0.3333, 0.184], ["C", 0.3333, 0.6667, 0.184], ["C", 0.3333, 0.1667, 0.184], ["C", 0.5, 0.5, 0.184], ["C", 0.6667, 0.8333, 0.184], ["C", 0.5, 1.0, 0.184], ["C", 0.6667, 0.3333, 0.184], ["C", 0.8333, 0.6667, 0.184], ["C", 0.8333, 0.1667, 0.184], ["Si", 1.0, 0.5, 0.2266], ["Si", 0.1667, 0.8333, 0.2266], ["Si", 0.0, 0.0, 0.2266], ["Si", 0.1667, 0.3333, 0.2266], ["Si", 0.3333, 0.6667, 0.2266], ["Si", 0.3333, 0.1667, 0.2266], ["Si", 0.5, 0.5, 0.2266], ["Si", 0.6667, 0.8333, 0.2266], ["Si", 0.5, 1.0, 0.2266], ["Si", 0.6667, 0.3333, 0.2266], ["Si", 0.8333, 0.6667, 0.2266], ["Si", 0.8333, 0.1667, 0.2266], ["C", 0.1667, 0.6667, 0.2408], ["C", 0.3333, 0.0, 0.2408], ["C", 0.1667, 0.1667, 0.2408], ["C", 0.3333, 0.5, 0.2408], ["C", 0.5, 0.8333, 0.2408], ["C", 0.5, 0.3333, 0.2408], ["C", 0.6667, 0.6667, 0.2408], ["C", 0.8333, 0.0, 0.2408], ["C", 0.6667, 0.1667, 0.2408], ["C", 0.8333, 0.5, 0.2408], ["C", 0.0, 0.8333, 0.2408], ["C", 0.0, 0.3333, 0.2408], ["H", 0.1667, 0.6667, 0.2648], ["H", 0.3333, 0.0, 0.2648], ["H", 0.1667, 0.1667, 0.2648], ["H", 0.3333, 0.5, 0.2648], ["H", 0.5, 0.8333, 0.2648], ["H", 0.5, 0.3333, 0.2648], ["H", 0.6667, 0.6667, 0.2648], ["H", 0.8333, 0.0, 0.2648], ["H", 0.6667, 0.1667, 0.2648], ["H", 0.8333, 0.5, 0.2648], ["H", 0.0, 0.8333, 0.2648], ["H", 0.0, 0.3333, 0.2648], ["Hf", 0.0343, 0.1466, 0.7377], ["Hf", 0.683, 0.3031, 0.8724], ["O", 0.6286, 0.8526, 0.714], ["O", 0.6494, 0.8789, 0.8934], ["O", 0.8375, 0.1802, 0.9642], ["O", 0.1525, 0.3325, 0.7134], ["O", 0.3031, 0.1414, 0.795], ["O", 0.3307, 0.6832, 0.6546], ["O", 0.023, 0.0301, 0.9638], ["O", 0.4501, 0.8022, 0.8373], ["O", 0.1084, 0.5506, 0.7106], ["Hf", 0.4833, 0.9076, 0.8744], ["O", 0.8109, 0.237, 0.9028], ["Hf", 0.7579, 0.2724, 0.7439], ["O", 0.0824, 0.5171, 0.9067], ["O", 0.8828, 0.1832, 0.7178], ["Hf", 0.1798, 0.4361, 0.8749], ["O", 0.8233, 0.9668, 0.8409], ["O", 0.3034, 0.4423, 0.839], ["O", 0.237, 0.5766, 0.7865], ["O", 0.494, 0.5025, 0.9588], ["O", 0.4445, 0.5325, 0.7142], ["Hf", 0.164, 0.9911, 0.8823], ["O", 0.2, 0.1255, 0.8483], ["O", 0.6629, 0.377, 0.7616], ["O", 0.3737, 0.29, 0.7425], ["O", 0.373, 0.7623, 0.9087], ["Ca", 0.0386, 0.3802, 0.8087], ["O", 0.5308, 0.3389, 0.6972], ["O", 0.3477, 0.4866, 0.908], ["Ca", 0.7979, 0.9972, 0.682], ["O", 0.4975, 0.9925, 0.9625], ["O", 0.3654, 0.7618, 0.7115], ["O", 0.3672, 0.0044, 0.8816], ["O", 0.468, 0.4687, 0.7921], ["O", 0.168, 0.3407, 0.6566], ["O", 0.6786, 0.0912, 0.7687], ["O", 0.3348, 0.6648, 0.9616], ["O", 0.018, 0.516, 0.9624], ["Hf", 0.5205, 0.9165, 0.7437], ["Ca", 0.6582, 0.9828, 0.8115], ["O", 0.8236, 0.6497, 0.6527], ["O", 0.5544, 0.3293, 0.8413], ["Hf", 0.0032, 0.3565, 0.6868], ["O", 0.1481, 0.8333, 0.6505], ["Ca", 0.7336, 0.5422, 0.8115], ["O", 0.7313, 0.6064, 0.7167], ["O", 0.642, 0.8143, 0.653], ["O", 0.032, 0.7551, 0.7055], ["O", 0.3441, 0.9252, 0.7575], ["Hf", 0.4854, 0.1332, 0.6811], ["Hf", 0.6792, 0.4895, 0.9316], ["O", 0.9465, 0.9622, 0.8904], ["Hf", 0.3301, 0.3365, 0.6926], ["Hf", 0.2683, 0.3045, 0.935], ["O", 0.1051, 0.781, 0.9006], ["Hf", 0.5609, 0.4831, 0.7486], ["O", 0.5535, 0.3167, 0.9053], ["O", 0.242, 0.1339, 0.9126], ["O", 0.7353, 0.675, 0.771], ["O", 0.952, 0.4125, 0.7642], ["Hf", 0.1195, 0.6035, 0.7551], ["O", 0.1473, 0.3418, 0.9642], ["O", 0.022, 0.5179, 0.6545], ["Ca", 0.8679, 0.8623, 0.9369], ["O", 0.2962, 0.9624, 0.6958], ["Hf", 0.9008, 0.7645, 0.7427], ["O", 0.9142, 0.7343, 0.8516], ["Hf", 0.5048, 0.692, 0.9286], ["O", 0.615, 0.6649, 0.8356], ["O", 0.5274, 0.7931, 0.7785], ["O", 0.3397, 0.2073, 0.9651], ["O", 0.5099, 0.0066, 0.6518], ["O", 0.073, 0.2615, 0.9088], ["Hf", 0.869, 0.1059, 0.878], ["O", 0.3264, 0.1707, 0.6552], ["O", 0.6528, 0.3154, 0.6516], ["O", 0.1723, 0.834, 0.9625], ["O", 0.1365, 0.5692, 0.851], ["O", 0.82, 0.4987, 0.9001], ["Hf", 0.2863, 0.0748, 0.7535], ["O", 0.6644, 0.3431, 0.9627], ["Hf", 0.4298, 0.6341, 0.8088], ["Hf", 0.3718, 0.2975, 0.825], ["O", 0.5814, 0.1107, 0.7171], ["O", 0.9897, 0.9955, 0.6526], ["O", 0.0098, 0.2649, 0.8529], ["O", 0.6512, 0.8158, 0.9612], ["O", 0.8582, 0.1992, 0.6541], ["Hf", 0.7379, 0.4883, 0.6829], ["O", 0.4808, 0.5054, 0.6564], ["O", 0.0116, 0.6959, 0.7676], ["O", 0.0252, 0.1903, 0.7804], ["O", 0.8222, 0.6542, 0.9617], ["O", 0.9283, 0.9375, 0.7133], ["Hf", 0.7556, 0.7783, 0.8661], ["O", 0.6679, 0.6582, 0.9085], ["O", 0.1944, 0.1238, 0.7099], ["O", 0.6601, 0.1011, 0.8579], ["Ca", 0.0363, 0.0265, 0.8095], ["Hf", 0.9882, 0.6051, 0.8709], ["Hf", 0.0936, 0.9469, 0.6844], ["O", 0.8297, 0.3881, 0.7028], ["Hf", 0.9616, 0.3302, 0.9358], ["O", 0.8408, 0.4372, 0.8438], ["Hf", 0.1866, 0.6986, 0.9343], ["Hf", 0.4924, 0.6992, 0.6868], ["O", 0.0689, 0.9754, 0.7604], ["Hf", 0.1992, 0.7309, 0.6847], ["Ca", 0.4379, 0.113, 0.9332]]}, "structure_after_r2scan": {"lattice_angstrom": [[9.228, 5.328, 0.0], [-9.228, 5.328, 0.0], [0.0, 0.0, 44.453]], "sites_fractional": [["Si", 0.0013, 0.5011, 0.6175], ["Si", 0.1645, 0.8332, 0.6143], ["Si", 0.997, 0.9975, 0.6158], ["Si", 0.1668, 0.3337, 0.6185], ["Si", 0.3316, 0.6672, 0.6165], ["Si", 0.3325, 0.1664, 0.6175], ["Si", 0.496, 0.4995, 0.6186], ["Si", 0.6612, 0.8276, 0.6161], ["Si", 0.5017, 0.9987, 0.6153], ["Si", 0.6646, 0.3282, 0.6151], ["Si", 0.8305, 0.6628, 0.6163], ["Si", 0.8375, 0.1716, 0.6176], ["C", 0.1659, 0.6665, 0.6023], ["C", 0.3338, 0.0012, 0.6024], ["C", 0.1659, 0.1667, 0.6035], ["C", 0.3316, 0.4999, 0.6034], ["C", 0.4977, 0.8311, 0.6019], ["C", 0.4981, 0.3336, 0.6033], ["C", 0.6639, 0.6631, 0.6027], ["C", 0.8301, 0.9992, 0.6035], ["C", 0.6685, 0.1649, 0.6018], ["C", 0.833, 0.4972, 0.6026], ["C", 0.9967, 0.8314, 0.6017], ["C", 0.0028, 0.3356, 0.603], ["Si", 0.1664, 0.666, 0.5598], ["Si", 0.3336, 0.0008, 0.5598], ["Si", 0.1668, 0.1671, 0.5604], ["Si", 0.3329, 0.4998, 0.5604], ["Si", 0.4994, 0.8326, 0.5597], ["Si", 0.4993, 0.3337, 0.5603], ["Si", 0.6657, 0.6654, 0.5602], ["Si", 0.8324, 0.9999, 0.5603], ["Si", 0.6675, 0.1663, 0.5597], ["Si", 0.8336, 0.4993, 0.56], ["Si", 0.9989, 0.8328, 0.5596], ["Si", 0.0007, 0.3339, 0.5603], ["C", 0.1667, 0.5, 0.5458], ["C", 0.3333, 0.8333, 0.5458], ["C", 0.1667, 1.0, 0.5458], ["C", 0.3333, 0.3333, 0.5458], ["C", 0.5, 0.6667, 0.5458], ["C", 0.5, 0.1667, 0.5458], ["C", 0.6667, 0.5, 0.5458], ["C", 0.8333, 0.8333, 0.5458], ["C", 0.6667, 1.0, 0.5458], ["C", 0.8333, 0.3333, 0.5458], ["C", 0.0, 0.6667, 0.5458], ["C", 0.0, 0.1667, 0.5458], ["Si", 0.1667, 0.5, 0.5032], ["Si", 0.3333, 0.8333, 0.5032], ["Si", 0.1667, 1.0, 0.5032], ["Si", 0.3333, 0.3333, 0.5032], ["Si", 0.5, 0.6667, 0.5032], ["Si", 0.5, 0.1667, 0.5032], ["Si", 0.6667, 0.5, 0.5032], ["Si", 0.8333, 0.8333, 0.5032], ["Si", 0.6667, 1.0, 0.5032], ["Si", 0.8333, 0.3333, 0.5032], ["Si", 0.0, 0.6667, 0.5032], ["Si", 0.0, 0.1667, 0.5032], ["C", 0.1667, 0.6667, 0.489], ["C", 0.3333, 0.0, 0.489], ["C", 0.1667, 0.1667, 0.489], ["C", 0.3333, 0.5, 0.489], ["C", 0.5, 0.8333, 0.489], ["C", 0.5, 0.3333, 0.489], ["C", 0.6667, 0.6667, 0.489], ["C", 0.8333, 0.0, 0.489], ["C", 0.6667, 0.1667, 0.489], ["C", 0.8333, 0.5, 0.489], ["C", 0.0, 0.8333, 0.489], ["C", 0.0, 0.3333, 0.489], ["Si", 0.1667, 0.6667, 0.4465], ["Si", 0.3333, 0.0, 0.4465], ["Si", 0.1667, 0.1667, 0.4465], ["Si", 0.3333, 0.5, 0.4465], ["Si", 0.5, 0.8333, 0.4465], ["Si", 0.5, 0.3333, 0.4465], ["Si", 0.6667, 0.6667, 0.4465], ["Si", 0.8333, 0.0, 0.4465], ["Si", 0.6667, 0.1667, 0.4465], ["Si", 0.8333, 0.5, 0.4465], ["Si", 0.0, 0.8333, 0.4465], ["Si", 0.0, 0.3333, 0.4465], ["C", 1.0, 0.5, 0.4325], ["C", 0.1667, 0.8333, 0.4325], ["C", 0.0, 0.0, 0.4325], ["C", 0.1667, 0.3333, 0.4325], ["C", 0.3333, 0.6667, 0.4325], ["C", 0.3333, 0.1667, 0.4325], ["C", 0.5, 0.5, 0.4325], ["C", 0.6667, 0.8333, 0.4325], ["C", 0.5, 1.0, 0.4325], ["C", 0.6667, 0.3333, 0.4325], ["C", 0.8333, 0.6667, 0.4325], ["C", 0.8333, 0.1667, 0.4325], ["Si", 1.0, 0.5, 0.3899], ["Si", 0.1667, 0.8333, 0.3899], ["Si", 0.0, 0.0, 0.3899], ["Si", 0.1667, 0.3333, 0.3899], ["Si", 0.3333, 0.6667, 0.3899], ["Si", 0.3333, 0.1667, 0.3899], ["Si", 0.5, 0.5, 0.3899], ["Si", 0.6667, 0.8333, 0.3899], ["Si", 0.5, 1.0, 0.3899], ["Si", 0.6667, 0.3333, 0.3899], ["Si", 0.8333, 0.6667, 0.3899], ["Si", 0.8333, 0.1667, 0.3899], ["C", 0.1667, 0.6667, 0.3757], ["C", 0.3333, 0.0, 0.3757], ["C", 0.1667, 0.1667, 0.3757], ["C", 0.3333, 0.5, 0.3757], ["C", 0.5, 0.8333, 0.3757], ["C", 0.5, 0.3333, 0.3757], ["C", 0.6667, 0.6667, 0.3757], ["C", 0.8333, 0.0, 0.3757], ["C", 0.6667, 0.1667, 0.3757], ["C", 0.8333, 0.5, 0.3757], ["C", 0.0, 0.8333, 0.3757], ["C", 0.0, 0.3333, 0.3757], ["H", 0.1667, 0.6667, 0.3517], ["H", 0.3333, 0.0, 0.3517], ["H", 0.1667, 0.1667, 0.3517], ["H", 0.3333, 0.5, 0.3517], ["H", 0.5, 0.8333, 0.3517], ["H", 0.5, 0.3333, 0.3517], ["H", 0.6667, 0.6667, 0.3517], ["H", 0.8333, 0.0, 0.3517], ["H", 0.6667, 0.1667, 0.3517], ["H", 0.8333, 0.5, 0.3517], ["H", 0.0, 0.8333, 0.3517], ["H", 0.0, 0.3333, 0.3517], ["Si", 0.002, 0.5024, 0.0004], ["Si", 0.17, 0.835, 0.9991], ["Si", 0.0078, 0.0094, 0.9988], ["Si", 0.1616, 0.3356, 0.0016], ["Si", 0.3352, 0.6654, 0.0007], ["Si", 0.3352, 0.1718, 0.0012], ["Si", 0.502, 0.4988, 0.9994], ["Si", 0.6618, 0.8285, 0.9986], ["Si", 0.5002, 0.9984, 0.9985], ["Si", 0.6679, 0.332, 0.0002], ["Si", 0.8329, 0.6642, 0.9987], ["Si", 0.8305, 0.1652, 0.0009], ["C", 0.1689, 0.6677, 0.014], ["C", 0.3337, 0.0022, 0.0135], ["C", 0.1685, 0.1717, 0.015], ["C", 0.3346, 0.499, 0.0138], ["C", 0.5, 0.8322, 0.0139], ["C", 0.5033, 0.3354, 0.0144], ["C", 0.6672, 0.6657, 0.0135], ["C", 0.8327, 0.9973, 0.0125], ["C", 0.6651, 0.1653, 0.0143], ["C", 0.835, 0.5006, 0.0137], ["C", 0.001, 0.8351, 0.0119], ["C", 0.9969, 0.3344, 0.0151], ["Si", 0.1671, 0.6669, 0.0566], ["Si", 0.3334, 0.0002, 0.0561], ["Si", 0.1667, 0.1673, 0.057], ["Si", 0.334, 0.4997, 0.0566], ["Si", 0.5002, 0.8333, 0.0563], ["Si", 0.5008, 0.334, 0.0567], ["Si", 0.6667, 0.6664, 0.0562], ["Si", 0.8327, 0.9987, 0.0559], ["Si", 0.6659, 0.1662, 0.0565], ["Si", 0.8336, 0.5, 0.0564], ["Si", 1.0, 0.8337, 0.0556], ["Si", 0.9991, 0.3336, 0.0571], ["C", 0.1667, 0.5, 0.0707], ["C", 0.3333, 0.8333, 0.0707], ["C", 0.1667, 1.0, 0.0707], ["C", 0.3333, 0.3333, 0.0707], ["C", 0.5, 0.6667, 0.0707], ["C", 0.5, 0.1667, 0.0707], ["C", 0.6667, 0.5, 0.0707], ["C", 0.8333, 0.8333, 0.0707], ["C", 0.6667, 1.0, 0.0707], ["C", 0.8333, 0.3333, 0.0707], ["C", 0.0, 0.6667, 0.0707], ["C", 0.0, 0.1667, 0.0707], ["Si", 0.1667, 0.5, 0.1133], ["Si", 0.3333, 0.8333, 0.1133], ["Si", 0.1667, 1.0, 0.1133], ["Si", 0.3333, 0.3333, 0.1133], ["Si", 0.5, 0.6667, 0.1133], ["Si", 0.5, 0.1667, 0.1133], ["Si", 0.6667, 0.5, 0.1133], ["Si", 0.8333, 0.8333, 0.1133], ["Si", 0.6667, 1.0, 0.1133], ["Si", 0.8333, 0.3333, 0.1133], ["Si", 0.0, 0.6667, 0.1133], ["Si", 0.0, 0.1667, 0.1133], ["C", 0.1667, 0.6667, 0.1275], ["C", 0.3333, 0.0, 0.1275], ["C", 0.1667, 0.1667, 0.1275], ["C", 0.3333, 0.5, 0.1275], ["C", 0.5, 0.8333, 0.1275], ["C", 0.5, 0.3333, 0.1275], ["C", 0.6667, 0.6667, 0.1275], ["C", 0.8333, 0.0, 0.1275], ["C", 0.6667, 0.1667, 0.1275], ["C", 0.8333, 0.5, 0.1275], ["C", 0.0, 0.8333, 0.1275], ["C", 0.0, 0.3333, 0.1275], ["Si", 0.1667, 0.6667, 0.1699], ["Si", 0.3333, 0.0, 0.1699], ["Si", 0.1667, 0.1667, 0.1699], ["Si", 0.3333, 0.5, 0.1699], ["Si", 0.5, 0.8333, 0.1699], ["Si", 0.5, 0.3333, 0.1699], ["Si", 0.6667, 0.6667, 0.1699], ["Si", 0.8333, 0.0, 0.1699], ["Si", 0.6667, 0.1667, 0.1699], ["Si", 0.8333, 0.5, 0.1699], ["Si", 0.0, 0.8333, 0.1699], ["Si", 0.0, 0.3333, 0.1699], ["C", 1.0, 0.5, 0.184], ["C", 0.1667, 0.8333, 0.184], ["C", 0.0, 0.0, 0.184], ["C", 0.1667, 0.3333, 0.184], ["C", 0.3333, 0.6667, 0.184], ["C", 0.3333, 0.1667, 0.184], ["C", 0.5, 0.5, 0.184], ["C", 0.6667, 0.8333, 0.184], ["C", 0.5, 1.0, 0.184], ["C", 0.6667, 0.3333, 0.184], ["C", 0.8333, 0.6667, 0.184], ["C", 0.8333, 0.1667, 0.184], ["Si", 1.0, 0.5, 0.2266], ["Si", 0.1667, 0.8333, 0.2266], ["Si", 0.0, 0.0, 0.2266], ["Si", 0.1667, 0.3333, 0.2266], ["Si", 0.3333, 0.6667, 0.2266], ["Si", 0.3333, 0.1667, 0.2266], ["Si", 0.5, 0.5, 0.2266], ["Si", 0.6667, 0.8333, 0.2266], ["Si", 0.5, 1.0, 0.2266], ["Si", 0.6667, 0.3333, 0.2266], ["Si", 0.8333, 0.6667, 0.2266], ["Si", 0.8333, 0.1667, 0.2266], ["C", 0.1667, 0.6667, 0.2408], ["C", 0.3333, 0.0, 0.2408], ["C", 0.1667, 0.1667, 0.2408], ["C", 0.3333, 0.5, 0.2408], ["C", 0.5, 0.8333, 0.2408], ["C", 0.5, 0.3333, 0.2408], ["C", 0.6667, 0.6667, 0.2408], ["C", 0.8333, 0.0, 0.2408], ["C", 0.6667, 0.1667, 0.2408], ["C", 0.8333, 0.5, 0.2408], ["C", 0.0, 0.8333, 0.2408], ["C", 0.0, 0.3333, 0.2408], ["H", 0.1667, 0.6667, 0.2648], ["H", 0.3333, 0.0, 0.2648], ["H", 0.1667, 0.1667, 0.2648], ["H", 0.3333, 0.5, 0.2648], ["H", 0.5, 0.8333, 0.2648], ["H", 0.5, 0.3333, 0.2648], ["H", 0.6667, 0.6667, 0.2648], ["H", 0.8333, 0.0, 0.2648], ["H", 0.6667, 0.1667, 0.2648], ["H", 0.8333, 0.5, 0.2648], ["H", 0.0, 0.8333, 0.2648], ["H", 0.0, 0.3333, 0.2648], ["Hf", 0.0451, 0.1327, 0.7368], ["Hf", 0.6816, 0.283, 0.8719], ["O", 0.6353, 0.8349, 0.7136], ["O", 0.6733, 0.8826, 0.8904], ["O", 0.834, 0.1731, 0.9645], ["O", 0.1618, 0.3259, 0.7139], ["O", 0.313, 0.1174, 0.7929], ["O", 0.3303, 0.6747, 0.6543], ["O", 0.0316, 0.0382, 0.9623], ["O", 0.4623, 0.777, 0.838], ["O", 0.1175, 0.5418, 0.71], ["Hf", 0.4898, 0.8855, 0.8745], ["O", 0.7988, 0.2169, 0.902], ["Hf", 0.7677, 0.255, 0.7439], ["O", 0.0889, 0.498, 0.9071], ["O", 0.893, 0.1698, 0.7173], ["Hf", 0.1814, 0.4126, 0.8752], ["O", 0.8348, 0.9497, 0.8396], ["O", 0.3063, 0.419, 0.8387], ["O", 0.2514, 0.5571, 0.7862], ["O", 0.5064, 0.5009, 0.9613], ["O", 0.4517, 0.5212, 0.7143], ["Hf", 0.1566, 0.9547, 0.8795], ["O", 0.2014, 0.098, 0.8464], ["O", 0.6726, 0.3587, 0.7616], ["O", 0.3804, 0.2674, 0.7408], ["O", 0.3806, 0.7329, 0.9085], ["Ca", 0.0622, 0.3554, 0.8077], ["O", 0.5453, 0.338, 0.6975], ["O", 0.3265, 0.4366, 0.9118], ["Ca", 0.802, 0.9864, 0.6819], ["O", 0.4982, 0.9909, 0.9628], ["O", 0.374, 0.7526, 0.711], ["O", 0.367, 0.9764, 0.8811], ["O", 0.4755, 0.4458, 0.7909], ["O", 0.1697, 0.3362, 0.6562], ["O", 0.6912, 0.0727, 0.7681], ["O", 0.3345, 0.6531, 0.9631], ["O", 0.0151, 0.5092, 0.9624], ["Hf", 0.5311, 0.8985, 0.7439], ["Ca", 0.6658, 0.9673, 0.8116], ["O", 0.8254, 0.6488, 0.6528], ["O", 0.5509, 0.2995, 0.8398], ["Hf", 0.0102, 0.3459, 0.6865], ["O", 0.1584, 0.8318, 0.651], ["Ca", 0.7263, 0.5078, 0.8094], ["O", 0.7408, 0.5895, 0.7161], ["O", 0.6418, 0.8099, 0.6527], ["O", 0.0321, 0.7383, 0.7036], ["O", 0.3537, 0.9023, 0.7584], ["Hf", 0.4917, 0.1283, 0.682], ["Hf", 0.6821, 0.4772, 0.9315], ["O", 0.948, 0.9441, 0.8911], ["Hf", 0.3359, 0.3277, 0.6918], ["Hf", 0.2131, 0.2369, 0.9365], ["O", 0.114, 0.7598, 0.9015], ["Hf", 0.568, 0.4613, 0.7464], ["O", 0.5607, 0.3032, 0.9048], ["O", 0.2279, 0.0934, 0.9113], ["O", 0.7443, 0.6555, 0.7703], ["O", 0.9648, 0.3893, 0.7644], ["Hf", 0.1304, 0.581, 0.755], ["O", 0.1418, 0.3383, 0.9646], ["O", 0.0116, 0.5086, 0.655], ["Ca", 0.8574, 0.8563, 0.9373], ["O", 0.2993, 0.9574, 0.6985], ["Hf", 0.9087, 0.7455, 0.7419], ["O", 0.9506, 0.7454, 0.8543], ["Hf", 0.49, 0.6474, 0.932], ["O", 0.6315, 0.6422, 0.8351], ["O", 0.5391, 0.7759, 0.7787], ["O", 0.3374, 0.1945, 0.9646], ["O", 0.5077, 0.0015, 0.652], ["O", 0.042, 0.2245, 0.91], ["Hf", 0.8664, 0.0861, 0.8783], ["O", 0.3341, 0.1666, 0.6554], ["O", 0.6577, 0.3111, 0.6518], ["O", 0.1782, 0.8239, 0.9622], ["O", 0.1422, 0.5499, 0.8518], ["O", 0.8323, 0.4868, 0.903], ["Hf", 0.2958, 0.0506, 0.7513], ["O", 0.6691, 0.3376, 0.9633], ["Hf", 0.4443, 0.6143, 0.8085], ["Hf", 0.3713, 0.27, 0.8232], ["O", 0.5859, 0.0963, 0.7174], ["O", 0.9924, 0.9893, 0.6526], ["O", 0.0108, 0.2503, 0.8534], ["O", 0.6441, 0.8032, 0.9613], ["O", 0.8596, 0.1899, 0.6544], ["Hf", 0.7605, 0.483, 0.6819], ["O", 0.4795, 0.4997, 0.656], ["O", 0.0204, 0.6731, 0.7657], ["O", 0.0397, 0.1652, 0.7803], ["O", 0.8224, 0.651, 0.9615], ["O", 0.931, 0.9222, 0.7132], ["Hf", 0.7679, 0.7678, 0.8656], ["O", 0.6625, 0.6433, 0.9087], ["O", 0.1938, 0.1156, 0.7075], ["O", 0.6586, 0.0837, 0.8562], ["Ca", 0.0421, 0.9907, 0.8079], ["Hf", 0.9951, 0.587, 0.8718], ["Hf", 0.0927, 0.9348, 0.6838], ["O", 0.8373, 0.3722, 0.7036], ["Hf", 0.946, 0.32, 0.9349], ["O", 0.8386, 0.4305, 0.8452], ["Hf", 0.1899, 0.6819, 0.9349], ["Hf", 0.496, 0.6862, 0.686], ["O", 0.0809, 0.9532, 0.7581], ["Hf", 0.2073, 0.7252, 0.685], ["Ca", 0.4302, 0.096, 0.9315]]}, "definitions": "The barrier for holes is the channel's valence edge less the insulator's, and that for electrons is the insulator's conduction edge less the channel's. By our own rule, the glass's valence edge passes over one filled level for every 20 anions, which in oxides usually puts it 0.2 to 0.7 eV under the highest, and with nitrogen can put it further. Its conduction edge passes over up to as many empty levels that are spread over fewer than ten atoms.", "run_times": ["r²SCAN and HSE06 on the channel's crystal (8 atoms): 8 s on 16 vCPUs (Intel Xeon).", "melt, quench and vibrations of the glass with PET-MAD, 6 runs (98 atoms): 2,226 to 2,984 s each on 4 vCPUs (AMD EPYC).", "r²SCAN relaxation of the glass in the DFT code, 6 runs (98 atoms): 132 to 1,008 s each on 16 vCPUs (AMD EPYC, Intel Xeon).", "levels of the glass in the DFT code, once with HSE06 and twice with dielectric-dependent PBE0, 6 runs (98 atoms): 414 to 530 s each on 16 vCPUs (AMD EPYC).", "melt and quench of the insulator on the channel with PET-MAD, 10 runs (278 atoms): 1,299 to 1,849 s each on 16 vCPUs (AMD EPYC).", "r²SCAN relaxation of the stack in the DFT code, 10 runs (374 atoms): 225 to 592 s each on 16 vCPUs (AMD EPYC, Intel Xeon)."]}